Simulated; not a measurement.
{"formula": "La2Ni4Cu5", "space_group": "Fmmm", "property": "plasma frequency and Fermi velocity", "method": {"name": "r²SCAN", "program": "The DFT code and BoltzTraP2 26.3.1", "known_error": "In our tests on 28 metals, its plasma frequencies missed the measured ones by 13% in the median and were mostly too high, most of all in the magnets Fe and FeSn, at 1.7 and 2.6 times the measured."}, "notes": ["BoltzTraP2 interpolated the bands from 1513 irreducible k-points. The sums over the Fermi surface are at 300 K, without spin–orbit coupling. The plasma frequency is Drude's, unscreened. All electrons are taken to have one mean free path λ, which isn't calculated. Correlations that make electrons heavier are left out."], "values": {"plasma_frequency_eV": 3.14, "rms_fermi_velocity_1e5_m_per_s": 3.76, "resistivity_times_mean_free_path_1e-16_ohm_m2": 19.8, "lowest_plasma_frequency_eV": 2.77, "highest_plasma_frequency_eV": 3.75, "resistivity_times_mean_free_path_along_best_axis_1e-16_ohm_m2": 14.4, "resistivity_times_mean_free_path_along_worst_axis_1e-16_ohm_m2": 25.3}, "structure": {"cell": {"a": 4.917, "b": 8.799, "c": 15.903}, "sites": [["La", "8i", 0, 0, 0.3633], ["Ni", "16m", 0, 0.169, 0.125], ["Cu", "4a", 0, 0, 0], ["Cu", "8e", 0.25, 0.25, 0], ["Cu", "8f", 0.25, 0.25, 0.25]], "relaxed_in": "r²SCAN", "starting_structure": "a calculated one from the Alexandria database"}, "ground_state": {"method": "r²SCAN", "program": "dft", "energy_above_hull_meV_per_atom": 78, "magnetic_order": "none"}, "notes_on_the_results": {"notes": ["The plasma frequency is 3.75 eV along c, 2.81 along a and 2.77 along b, with a root mean square of 3.14. On their own k-mesh, these sums have 0.42 states per eV and atom at the Fermi level.", "The resistivity times λ is 14.4 × 10⁻¹⁶ Ω m² along c, 23.8 along a and 25.3 along b, with a harmonic mean of 19.8."]}, "run_times": {"this_property": ["r²SCAN single point with band energies, 8 runs (11 atoms, 320 k-points): from 15 s (bands at 97 k-points) to 66 s (bands at 756 k-points) on 16 vCPUs (Intel Xeon), summing to 4.7 min.", "BoltzTraP2, band interpolation and Boltzmann transport, 4 runs (11 atoms, 6 bands): from 5 s (97 irreducible k-points) to 12 s (1,513 irreducible k-points) on 4 vCPUs (Intel Xeon), summing to 28 s.", "Together these used 77 vCPU-minutes."]}}